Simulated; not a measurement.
{"formula": "CaCoNiAs2", "space_group": "I-4m2", "property": "optical response and colour of a metal", "method": {"name": "r²SCAN", "program": "dft", "known_error": "In our tests on 21 metals, its reflectance near 633 nm missed the measured one by 4 percentage points in the median, but by 19 to 28 in copper, TiN and AuAl₂, and in an earlier test by 38 in VN."}, "notes": ["The spectrum is that of independent particles, without local fields or spin–orbit coupling. The free electrons' damping isn't calculated, but taken as 0.1 eV. The transitions between bands are smeared by 0.1 eV, and their lifetimes, which would smooth peaks and dips, are left out.", "A reflectance is a flat surface's at normal incidence, and the colour is that of its mirror reflection in daylight. They and ε are means over polarisations. The film is free-standing and has that mean ε, and the sunlight is AM1.5G. The sphere is far smaller than the wavelength, and a value for a range is a mean over photon energy.", "These are the figures of the magnetic order that is given, and can change much with that order. The plasma energy and colour can be far off if the moments are false.", "The lowest plasmon is taken as the first energy at which ε₁ rises through zero with an ε₂ under 2, or under 5 if that zero is sharp. The strongest peak of energy loss can lie far higher. Over 8 eV ε₁ often grazes zero, so the plasmon can be many eV wide, and another zero could have counted. Its energy hasn't been tested against measurement.", "The remaining notes are on the crystal's structure and ground state.", "r²SCAN puts the magnetic metals Cr, Fe and Co too low in energy beside many of their compounds, so one that has been made can seem unstable, most of all where that element is among its competing phases.", "r²SCAN can give a metal moments that are too large, or that the real one lacks, and can choose the wrong order."], "caution": "The crystal's structure or ground state is in some doubt; see the notes after the results.", "structure": {"cell": {"a": 3.985, "c": 10.286}, "sites": [["Ca", "2a", 0, 0, 0], ["Co", "2c", 0, 0.5, 0.25], ["Ni", "2d", 0, 0.5, 0.75], ["As", "4e", 0, 0, 0.3704]], "relaxed_in": "r²SCAN", "starting_structure": "a calculated one from the Open Quantum Materials Database"}, "values": {"unscreened_plasma_energy_of_free_electrons_eV": 3.95, "least_unscreened_plasma_energy_over_polarisations_eV": 3.86, "polarisation_of_plasmon_and_onset": "none, as they are those of the mean ε", "lowest_plasmon_eV": 17.06, "interband_onset_eV": null, "reflectance_percent": {"450 nm": 43, "550 nm": 48, "633 nm": 54, "650 nm": 54}, "permittivity_at_633_nm": {"ε1": -3.0, "ε2": 14}, "interband_ε2": {"0.5 eV": 34, "0.75 eV": 32, "1 eV": 28, "1.25 eV": 23, "1.5 eV": 20, "2 eV": 14, "3 eV": 7.2, "5 eV": 7.7}, "plasmonic_quality_−ε1/ε2_at_633_nm": 0.21, "colour_CIELAB": {"L*": 75, "a*": 1, "b*": 8, "C*": 8}, "sunlight_absorbed_by_an_opaque_piece_percent": 47, "daylight_through_a_10_nm_film_percent": 37, "width_of_hyperbolic_range_eV": 0.0, "absorption_of_a_small_sphere_in_water_um2_per_um3": {"400 to 700 nm": 23, "700 to 1350 nm": 6.2}, "mean_interband_ε2_from_800_to_2500_nm": 27}, "ground_state": {"method": "r²SCAN", "program": "dft", "energy_above_hull_meV_per_atom": 1, "magnetic_order": "ferromagnetic", "kind_of_order_is_decided_in_this_method": false}, "notes_on_the_results": {"notes": ["The free electrons' plasma energy is 3.95 eV (3.9 across c and 4.1 along c). The mean ε₁ first rises through zero at 2.48 eV, but with an ε₂ of 9.6 that is too damped to count as a plasmon. The lowest zero that is sharp, or has little loss, is the plasmon at 17.06 eV.", "Up to 8 eV, the mean ε₂ of the transitions between bands has local peaks of 32 at 0.6 eV, 11 at 4.0 eV and 7.2 at 7.3 eV. It is already over 1 at 0.3 eV, the lowest energy that is looked at, so no onset is given. A clear window, in which it stays under 1 just above the plasmon, is looked for only where the plasmon lies under 5 eV.", "At 633 nm, by axis, ε is −0.42 + 15i across c and −8.3 + 14i along c. Depending on the polarisation, it reflects 49% across c and 62% along c, a contrast of 13 points.", "Between 0.5 and 5 eV, a small sphere of it in water absorbs with its most prominent peak at 2.83 eV, where its cross-section for each volume is 36 μm² per μm³ and ε is −1.6 + 4.7i for the polarisation that absorbs most. By 5 eV that cross-section has risen further, to 53. The sphere's plasmon needs ε₁ near −3.5 and a small ε₂.", "From 5.38 eV to 7.47 eV, ε₁ is negative for one polarisation and positive for another, and that is the widest of several such stretches. But to count as hyperbolic it has to be larger in size than ε₂ in both, and no such range is 0.05 eV wide. Within that stretch it comes nearest at 7.07 eV, where ε is 2.6 + 7.1i across c and −2.1 + 5.9i along c.", "The remaining notes are on the crystal's structure and ground state.", "The magnetic order is undecided, since the lowest states are too close to rank with confidence."]}, "run_times": {"this_property": ["r²SCAN single point with independent-particle optics (5 atoms, 1,568 k-points, 784-point k-mesh for the optics, 81 bands, k·p interpolation between the k-points, spin-polarised): 2.0 min on 4 vCPUs (AMD EPYC)."]}}